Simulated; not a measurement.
{"formula": "Cu2SiTe3", "space_group": "Cc", "property": "point defect", "of": {"defect": "Te on Si's site"}, "method": {"name": "r²SCAN+rVV10 supercell at one k-point, searched from several starting structures in PBEsol, corrected for its size, and set against HSE06's band edges", "program": "VASP 6.6.1, with our DFT code for the band edges and the permittivity, and pydefect 0.10.1 for the correction"}, "notes": ["Only the nearest neighbours are listed, so longer bonds may be left out.", "The remaining notes are on the crystal's structure and ground state.", "The ground state's two gaps alone don't show whether spin–orbit coupling has inverted the bands.", "r²SCAN+rVV10 puts Cu's and Ag's filled d levels too high, so such a compound's gap is typically 0.6 to 1.1 eV too narrow, and can close.", "With spin–orbit coupling a gap in r²SCAN+rVV10 is usually too narrow, unless the bands are inverted, so it needn't be nearer the real one than the gap without."], "caution": "Some of these results are doubtful; see the notes after them.", "values": {"host_band_gap_eV": 0.87, "stable_charges": [0, -1], "further_charges_may_be_stable": true, "transition_levels": [{"charges": "0/-1", "above_valence_band_eV": 0.52, "below_conduction_band_eV": 0.35}], "formation_energy_with_fermi_level_at_valence_band_top_eV": {"0": 1.59, "-1": 2.12, "-2": 3.08}, "formation_energy_with_fermi_level_in_mid_gap_eV": 1.59, "growth_for_these_energies": {"favours_the_defect": "most", "chemical_potentials_from_elements_at_0_K_eV": {"Te": -0.15, "Si": -0.02}, "in_equilibrium_with": ["the phases into which the crystal would decompose, in its place", "solid Cu₄Si from our own calculations", "solid Si₂Te₃ from our own calculations", "solid Cu₃SiTe₄ from Alexandria"]}, "unpaired_electrons": {"0": 0, "-1": 1}, "capture_of_a_carrier": {"charge_before": -1, "captures": "hole", "zero_phonon_line_eV": 0.52, "relaxation_energy_eV": 0.12, "mean_phonon_energy_meV": 9, "huang_rhys_factor": 13.1, "classical_barrier_to_nonradiative_capture_eV": 0.36, "emission_peak_if_radiative_eV": 0.41, "emission_width_at_300_K_eV": 0.18}}, "structure": {"cell": {"a": 7.191, "b": 12.532, "c": 7.208, "beta": 108.97}, "sites": [["Cu", "4a", 0, 0.0851, 0], ["Cu", "4a", 0.0127, 0.2534, 0.5045], ["Si", "4a", 0.0219, 0.415, 0.0201], ["Te", "4a", 0.3799, 0.084, 0.1345], ["Te", "4a", 0.3858, 0.2481, 0.6329], ["Te", "4a", 0.391, 0.4151, 0.1265]], "relaxed_in": "r²SCAN+rVV10", "starting_structure": "a calculated one from the Materials Project"}, "ground_state": {"method": "r²SCAN+rVV10", "program": "our DFT code", "energy_above_hull_meV_per_atom": 21, "magnetic_order": "none"}, "notes_on_the_results": {"notes": ["Charges from +2 to −2 were calculated, in a supercell of 48 atoms whose images lie 11.0 Å apart. There, at one mean-value k-point, away from Γ, VASP relaxed 18 defect structures with PBEsol, and then, with r²SCAN+rVV10, the best at each charge that the defect held. A relaxation stops, often at its first step in the second functional, once it is predicted to gain under 4 meV more in the first or 8 meV in the second, and that gain is counted. One that runs out of steps may have up to 50 meV left. The size correction (after Kumagai and Oba) uses a static permittivity of 11.8 to 14.0 by axis, from our DFT code's perturbation theory with r²SCAN. That functional gives this crystal a direct gap of only 0.52 eV, so the permittivity is a rough one, from a coarse k-mesh that avoids the points of high symmetry.", "Aligned by the mean electrostatic potential, HSE06's valence-band top lies 0.38 eV below r²SCAN+rVV10's, and its conduction-band bottom 0.09 eV above r²SCAN+rVV10's, whose gap is 0.41 eV with the supercell's settings. These values leave out spin–orbit coupling, which narrows the ground state's gap by 0.15 eV. Unless it is said below, a deep level stays put while those edges move, so its depth changes by that edge's shift.", "At a charge of 0, it has 4 Te at 2.78 to 3.15 Å, where Si had 4 Te at 2.51 to 2.63 Å. At a charge of −1, with one unpaired electron and 45% of the atoms' spin on two Te, it has 4 Te at 2.78 to 3.35 Å, where Si had 4 Te at 2.51 to 2.63 Å, and lies 0.9 Å off the site.", "At a charge of −2 it or the atoms near it can rearrange, but the best such structure that was found misses being stable by 0.10 eV where it comes nearest: it has 3 Te at 2.83 to 2.96 Å and 1 Cu at 3.28 Å, where Si had 4 Te at 2.51 to 2.63 Å (of which 1 Te is now 3.59 Å away), and lies 0.9 Å off the site, and one Te atom has moved 0.8 Å away from the defect's site.", "These energies put the crystal 21 meV per atom above its competing phases of other formulas, which is within the functional's error, so it is taken as level with them, which narrows the chemical potentials' range or fixes them.", "At a charge of −1 the defect can capture a hole from the valence-band top, which frees 0.52 eV. The atoms then move, by 10.4 amu^½ Å in mass-weighted distance, and give 0.12 eV to phonons, so the emission peaks at 0.41 eV. By the forces that set off that motion, the phonons' mean energy is 9 meV, and so the Huang–Rhys factor is 13. That makes the band 0.08 eV wide at half its height in the cold, and 0.18 eV at 300 K. The two states' parabolas cross 0.36 eV up, which is the classical barrier to capture without light. Any error in HSE06's gap passes into these energies. Stiff modes rule the phonons' mean energy, so the Huang–Rhys factor is a lower bound. In our tests in GaN, this method's emission peaks were 0.15 to 0.9 eV too low.", "By a count of its electrons it could be a donor, but no run at a positive charge gave a state that is counted. r²SCAN's valence band lies above HSE06's, and may cover a donor level. So any level near that band may be wrong, and a positive charge may be stable.", "The remaining notes are on the crystal's structure and ground state.", "Only estimates put some other structures of this formula higher, so one may still be lower. They rest on stored DFT results in our DFT code's r²SCAN, shifted by a fit to the scale of our DFT code's r²SCAN+rVV10. Only the shift depends on structures that a learned potential relaxed."], "on_the_method": {"known_error": "This sort of defect wasn't checked systematically, but donors' levels deeper than 0.1 eV were 0.4 eV from measured ones on average, and anion vacancies' 0.6 eV; formation energies were 0.5 eV off for Schottky and Frenkel pairs, nearly all in halides, and a like calculation of neutral oxygen vacancies was 0.8 eV off."}}, "run_times": {"this_property": ["Our DFT code, r²SCAN single point (12 atoms, 36 k-points): 15 s on 4 vCPUs (Intel Xeon 6975P-C).", "Our DFT code, r²SCAN single point (12 atoms, 135 k-points): 18 s on 16 vCPUs (AMD EPYC).", "Our DFT code, r²SCAN single point with band energies (12 atoms, 80 k-points, bands at 146 k-points): 3 s on one H100 GPU.", "Our DFT code, r²SCAN single point with band energies (12 atoms, 80 k-points, bands at 37 k-points): 42 s on 4 vCPUs (Intel Xeon Platinum 8488C).", "Our DFT code, r²SCAN single point with band energies (12 atoms, 80 k-points, bands at 15 k-points): 9 s on 16 vCPUs (AMD EPYC).", "Our DFT code, HSE06 single point with band energies (12 atoms, 60 k-points, bands at 4 k-points): 4.3 min on 16 vCPUs (AMD EPYC).", "Our DFT code, HSE06 single point (12 atoms, 60 k-points): 3.3 min on 16 vCPUs (AMD EPYC).", "Our DFT code, r²SCAN single point with band energies (12 atoms, 4×4×4 k-mesh, bands at 4 k-points): 17 s on 4 vCPUs (Intel Xeon 6975P-C).", "Our DFT code, r²SCAN DFPT permittivity and Born charges with their ground state (12 atoms, 3×3×3 k-mesh): 14 min on 4 vCPUs (Intel Xeon 6975P-C).", "Our DFT code, r²SCAN DFPT Γ-point phonons with their ground state (12 atoms, 3×3×3 k-mesh): 40 min on 16 vCPUs (Intel Xeon).", "pydefect, finite-size charge corrections, 16 runs: 2 s each on 4 vCPUs, summing to 32 s.", "Its runs, timed or not, include those on the perfect crystal, and any on an element, but not those behind its hull of competing phases."]}}